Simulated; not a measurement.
{"formula": "TiAl3", "space_group": "I4/mmm", "property": "surface energy and work function", "of": {"face": "(1 0 1)", "terminations": ["half a plane of Al, with Al at 0.24 Å, Ti at 0.48 Å, Al at 0.72 Å, Al at 0.96 Å, Al at 1.20 Å and Al at 1.44 Å beneath it as cut", "half a plane of Al, with Al at 0.24 Å, Ti at 0.49 Å, Al at 0.72 Å and Ti at 0.94 Å beneath it as cut"]}, "method": {"name": "r²SCAN on a slab", "program": "dft", "known_error": "In our r²SCAN tests, work functions were 0.2 eV too low on average and up to 0.7 (37 faces of 16 crystals), and five elements' mean surface energies within 21% of measurement; compounds' are untested."}, "notes": ["The surface stress is rough: in our test on one face of a metal, it went from 0.8 to 1.9 N/m with the mesh and the thickness.", "The cut leaves half of one plane on each side, and a face that ends in a whole plane can have very different values.", "The cut breaks 27.6 Al–Al (2.72 to 2.88 Å) and 24.6 Ti–Al (2.72 to 2.92 Å) bonds per nm², for the two new faces together.", "The slab's two sides differ, so its energy and stress are their means, and any pair of numbers is in the order of the terminations.", "The slab is bare and stoichiometric. A learned potential (PET-OMat) chose its cut and starting positions, from which r²SCAN relaxed it, with its middle held. A reconstruction may have been missed, and no other thickness was tried."], "values": {"mean_surface_energy_J_per_m2": 1.93, "work_function_eV": [4.43, 4.36], "mean_tensile_surface_stress_averaged_over_directions_N_per_m": 2.2, "outer_atoms_move_out_from_slab_middle_A": [{"Al": -0.03}, {"Al": -0.06}]}, "structure": {"cell": {"a": 3.853, "c": 33.607}, "sites": [["Ti", "4e", 0, 0, 0.0583], ["Ti", "4e", 0, 0, 0.3136], ["Al", "4c", 0, 0.5, 0], ["Al", "4d", 0, 0.5, 0.25], ["Al", "4e", 0, 0, 0.1873], ["Al", "4e", 0, 0, 0.4377], ["Al", "8g", 0, 0.5, 0.1236]], "relaxed_in": "r²SCAN", "starting_structure": "a calculated one from the Materials Cloud three-dimensional crystals database, as copied in the data set Massive Atomic Diversity", "slab": {"atoms": 96, "thickness_A": 11.5, "surface_cell": {"a": 7.71, "b": 17.02, "gamma": 96.5}}}, "ground_state": {"method": "r²SCAN", "program": "dft", "energy_above_hull_meV_per_atom": 0, "magnetic_order": "none"}, "notes_on_the_results": {"notes": ["Another cut of this face gives 1.98 J/m², as the mean of its two sides.", "Another cut of this face gives 1.94 J/m², as the mean of its two sides.", "Another cut of this face gives 1.97 J/m²."]}, "run_times": {"this_property": ["The learned potential PET-OMat, first guess at the structure, which DFT may not use (16 atoms): 10 s on 4 vCPUs (AMD EPYC).", "The learned potential PET-OMat, screening and relaxations of candidate slabs, 4 runs: from 31 s (at most 112 atoms, 1 face) to 1.9 min (at most 112 atoms, 12 faces) on 16 vCPUs, summing to 4.7 min.", "r²SCAN relaxation in a fixed cell, 6 runs (cell with vacuum): from 21 s (16 atoms, 100 k-points, 4 steps) to 24 min (96 atoms, 15 k-points, 5 steps) on 16 vCPUs, summing to 80 min.", "r²SCAN single point, 10 runs: from 13 s (16 atoms, 900 k-points) to 13 min (96 atoms, 32 k-points, cell with vacuum) on 16 vCPUs (AMD EPYC), summing to 40 min.", "r²SCAN single point (16 atoms, 225 k-points, cell with vacuum): 34 s on 4 vCPUs (AMD EPYC).", "Together these used 33 vCPU-hours.", "These runs were for 6 cuts of its faces together."]}}